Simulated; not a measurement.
{"property": "adsorption energy", "adsorbate": "S", "adsorbate_name": "sulfur atom", "adsorbate_formula": "S", "surface": "bare Mo(110)", "series": ["Adsorption of single atoms on bare Mo(110), changing the element", "Adsorption of S on the close-packed faces of bare metals, changing the metal", "Adsorption of S on the metals, nitrides and oxides that meet in selective deposition, changing the surface"], "definition": "The energy of the slab with one adsorbate, less those of the relaxed clean slab and the free adsorbate, so that a negative one means binding. It has no zero-point, thermal or spin–orbit term.", "method": "Plane-wave PAW DFT, with a dipole correction and Gaussian smearing of 0.2 eV, extrapolated to none. r²SCAN+rVV10 relaxed the slabs at a cutoff of 570 eV with a Γ-centred 3×3 mesh. rev-vdW-DF2, vdW-DF2 and RPBE each relaxed the lowest structure and its references again, with no search of its own (so a looser form may be lower in it) and with the slab scaled to its own lattice, at 510 eV (570 for vdW-DF2). The free adsorbate is in a box, at Γ with 0.01 eV of smearing. The DFT code's cutoffs are the middle of a smooth edge, and its single points have its search for lower electronic states. The slab's runs have no spin, and that with the adsorbate was tested for a magnetic state.", "slab": "The slab was cut from the bulk crystal, with 4 atomic layers. The lowest 2 are held at the bulk's places. Its cell has 64 Mo, and one adsorbate on one side, which is 0.89 per nm².", "search": "The learned potential PET-MAD with D3 and another learned potential proposed poses from 128 starts and 8 further moves. DFT took a few steps in 1 trial, and went on to relax 1. The search didn't look for reactions with the surface or for sites beneath it, which may lie lower. Starts were put in contact, so a barrier may lie between the gas and a structure here.", "known_errors": "Against 21 measured energies of atoms, CH₃, CO and NO on late transition metals, most at a higher coverage than ours, r²SCAN+rVV10 failed our check. It missed them by 0.55 eV on average (23% of their mean), always binding too strongly, and changes between like cases by 0.14 eV (38%). The other methods' errors in the energies were 20% in rev-vdW-DF2, 8% in vdW-DF2 and 8% in RPBE. For CO and NO alone r²SCAN+rVV10's error was 51%, and it put CO on another site on 4 of 5 metals where it is measured on top. None of those adsorbates had S. Against the RPA on its own structures, on Cu, Ru, Mo and TiN, r²SCAN+rVV10 bound molecules more strongly by 0.42 eV on average (44%, in 38 cases), and atoms and radicals by 0.45 eV (12%, in 17). rev-vdW-DF2 did so by 21% and 13%. In 70 random cases, two searches that were at least as thorough as this one differed by over 0.05 eV in five (by up to 1.2 eV, or about 50%), and in a sixth only one of them found a minimum with the molecule whole. So a lower structure is missed in a few per cent or more. In 25 cases, 1.3 to 2 times the area moved the energy by 0.02 eV on average (1%), and 0.19 at most. On ten metallic faces two more held layers moved CO's and O's energies by 0.06 eV on average (2%), and by 0.13 at most.", "adsorption_energy_eV": {"r²SCAN+rVV10": -6.49, "rev-vdW-DF2": -6.3, "vdW-DF2": -5.44, "RPBE": -5.74}, "in_r²SCAN+rVV10": {"geometry": {"about": "A bond here is a distance within 0.4 Å of the sum of two covalent radii, or 0.3 Å with H.", "binding": "It is bonded to 4 Mo of the surface.", "bonds_to_the_surface": {"adsorbate S to surface Mo": {"ang": [2.38, 2.38, 2.74, 2.75], "bond_index_ICOBI": [0.57, 0.57, 0.29, 0.29]}}, "height_of_its_lowest_S_over_the_outermost_Mo_ang": 1.7, "largest_move_in_the_slab_but_for_H_ang": {"Mo": 0.1}, "shortest_distance_to_its_periodic_images_ang": 10.89}, "parts_of_the_energy_eV": {"straining_the_slab": 0.18, "joining_the_two_in_those_shapes": -6.67}, "rVV10's_term_within_the_whole_eV": -0.19, "bader_charges_e": {"net_on_the_adsorbate's_atoms": -0.91, "at_its_closest_bonds_before_and_after": {"surface Mo": [-0.07, 0.18]}}, "work_function_clean_and_covered_eV": [4.74, 4.79], "d_band_centre_of_the_clean_site_from_the_fermi_level_eV": {"Mo": -0.22}, "moments_muB": {"free_adsorbate": 2.0, "clean_slab": 0.0, "slab_with_the_adsorbate": 0.0, "of_which_on_the_adsorbate_by_hirshfeld": 0.0}, "vibrations": {"about": "Harmonic and unscaled. The slab is fixed but for atoms bonded to the adsorbate (unless 6.5 or more times as heavy as their partner), so some modes are partly the slab's. The zero-point change is with all of it fixed. The adsorbed list has only modes with over 12% of their kinetic energy on the adsorbate. Modes against the surface are rough, and those under 100 cm⁻¹ aren't listed.", "adsorbed_per_cm": [362], "change_of_zero_point_energy_on_adsorption_eV": 0.04}, "structure": {"about": "In Å, from the slab's nearest atom, with z along the outward normal.", "cell_ang": [[10.891, 0.0, 0.0], [-3.63, 10.268, 0.0], [0.0, 0.0, 24.0]], "adsorbate": ["S 0.97 1.36 1.70"], "nearest_atoms_of_the_slab": ["Mo 0.00 0.00 0.00", "Mo 1.93 2.73 0.00", "Mo 2.76 0.09 0.07", "Mo -0.83 2.64 0.07", "Mo 0.97 1.37 -2.15", "Mo 0.96 -2.50 -0.02", "Mo 4.61 2.66 -0.02", "Mo 0.97 5.23 -0.02", "Mo -2.68 0.07 -0.02", "Mo 1.86 -1.19 -2.13"]}}, "as_the_other_functionals_relaxed_it": {"rev-vdW-DF2": {"lattice_longer_by_percent": 0.1, "bond_from_its_S_to_Mo_ang": 2.39}, "vdW-DF2": {"lattice_longer_by_percent": 2.7, "bond_from_its_S_to_Mo_ang": 2.45}, "RPBE": {"lattice_longer_by_percent": 1.0, "bond_from_its_S_to_Mo_ang": 2.41}}, "orbital_levels_from_the_vacuum_eV": {"about": "An empty level within 1.2 eV of the vacuum is left out.", "r²SCAN+rVV10": {"free_adsorbate": {"highest_filled": -6.37, "lowest_empty": -5.07}}}, "runs_below": "They are those on the slab with its adsorbate, and any that ran out of memory. The references' had like inputs, and are left out with their warnings. The first steps were stopped after six on purpose, which the DFT code can call a failure.", "run_times": ["relaxations with a learned potential, and not DFT (65 atoms): 5 s on one shared H100.", "search for poses with the learned potential PET-MAD-S 1.6.0 and D3 (65 atoms): 236 s on 16 vCPUs (AMD EPYC).", "r²SCAN+rVV10 first steps from several poses in the DFT code (65 atoms): 310 s on 8 vCPUs (Intel Xeon).", "r²SCAN+rVV10 forces at displaced structures, for vibrations, in the DFT code (65 atoms): 10,778 s on 8 vCPUs (Intel Xeon).", "r²SCAN+rVV10 single point (65 atoms): 1,488 s on 16 vCPUs (Intel Xeon).", "rev-vdW-DF2 relaxation (65 atoms): 381 s on 8 vCPUs (Intel Xeon).", "rev-vdW-DF2 single point (65 atoms): 81 s on 8 vCPUs (AMD EPYC).", "vdW-DF2 relaxation (65 atoms): 697 s on 8 vCPUs (Intel Xeon).", "vdW-DF2 single point (65 atoms): 106 s on 8 vCPUs (AMD EPYC).", "RPBE relaxation (65 atoms): 482 s on 8 vCPUs (Intel Xeon).", "RPBE single point (65 atoms): 230 s on 8 vCPUs (Intel Xeon)."]}